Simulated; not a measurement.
{"material": "amorphous SiO₂/largely crystalline HfO₂ with an oxide layer of 75% Te and 25% Ga", "family": "dipole layers between amorphous silica and largely crystalline hafnia", "design": {"dopant": "Ga", "codopant": "Te", "share": 75}, "added_cations_1e14_per_cm2": {"Ga": 1.81, "Te": 5.44}, "method": "Learned potentials made this structure. NEP89 quenched the two films, and PET-MAD relaxed them, and then, with every mass set to 25 u, melted the middle of the stack at 5000 K, held it at 3200 K for 4.5 ps, cooled it to 1400 K in 9 ps and then to 100 K, and relaxed it. r²SCAN at 500 eV (PAW, Γ point, dipole correction) then relaxed it for up to 12 steps, towards 0.12 eV/Å. Atoms tagged 0 stayed where the potentials put them, and those tagged 2 moved as one body. The undoped stacks' and crystalline oxides' values were calculated beforehand in the DFT code, with the same PAW files. A threshold shift is the vacuum step of a blank, which is the same stack with a layer of HfO₂, less this stack's.", "check_against_measurements": "This method missed its check: for six elements, differences between mean shifts were 0.32 V off, where 0.25 was allowed and predicting no change gives 0.44. That supports a large change's direction, and not its size. The other quantities are unchecked. No measured shift was compared for Ga. No measured shift was compared for Te.", "limits": "There is no silicon channel, gate metal or fixed charge, and the layer was put at the interface by hand. The potentials have no explicit long-range electrostatics. PET-MAD's energies favour large dipoles more than r²SCAN's do, so it probably exaggerates differences between layers. The slab's free faces can set its gap. The melt's height is fixed by an assumed volume for each oxide, which the added thickness mostly repeats.", "note": "This is one small glass. Its step scatters from glass to glass by 0.6 to 1.2 V, depending on the layer, so only the mean of many is a prediction. A state's shares are as the DFT code divides it among the atoms, and another division would give other shares.", "zero_of_the_shifts": "The blank only adds HfO₂ to HfO₂, which should shift nothing, yet its vacuum step lies 0.26 ± 0.05 V from that of the stack with no layer, for an unknown cause. So the zero of these shifts is unsure by about that much, and those from the blank were mostly more negative than the measured ones.", "threshold_shift_of_all_cells_V": {"mean": -0.64, "standard_error": 0.068, "cells": 127, "mean_from_the_stack_with_no_layer": -0.374}, "r2SCAN": {"vacuum_step_hafnia_less_silica_eV": -1.274, "slab_gap_eV": 3.843, "highest_filled_state_shares": {"O": 0.77, "Si": 0.02, "Hf": 0.01, "Ga": 0.0, "Te": 0.2}, "lowest_empty_state_shares": {"O": 0.44, "Si": 0.03, "Hf": 0.0, "Ga": 0.0, "Te": 0.53}, "threshold_shift_V": -0.517, "largest_force_left_eV_per_angstrom": 0.072, "dopants": {"Ga": {"effective_coordination_number": 4.44, "oxygen_bond_angstrom": 1.916, "share_of_its_oxygens_on_Si": 0.1, "share_of_its_oxygens_on_Hf": 0.8}, "Te": {"effective_coordination_number": 3.38, "oxygen_bond_angstrom": 1.937, "share_of_its_oxygens_on_Si": 0.45, "share_of_its_oxygens_on_Hf": 0.4}}, "Si_O_Si_bridges": 41, "oxygens_on_one_Si": 14, "O_O_bonds": 0}, "structure_from_the_learned_potentials": {"cell_angstrom": [10.5, 10.5, 30.0], "elements": "O O Si O Si O Si O O O O Si O Si O O Si O O O O O O Si O O O O Si O O O Si Si Si O O Si O O Si O Si O O Si Si O O Si O Si Si O Si Si O O O O O O O O O O O Si O O Si Si Hf O O Hf O Hf Hf O O O O O O Hf O Hf O O O O O Hf Hf O Hf Hf O O Hf Hf O O Hf Hf Hf O O Hf O Hf O O O O O O Hf Hf O O O Hf O Hf O O O O O O O O O O O O Hf O O O Hf Hf O O Ga Te O O O O Te O Te O Te O O O O Te O O O Te Ga", "tags": "11100011000100101010111111001111011110100100110001010000101110011011010122222211221222221121222212211121121121211122221212121121112111112112112111111111111111111111111", "positions_angstrom": [[6.539, 2.305, 10.243], [3.318, 5.94, 10.076], [9.673, 4.168, 12.429], [10.055, 2.446, 9.15], [4.059, 4.326, 6.2], [10.076, 6.903, 7.991], [2.494, 6.963, 11.02], [8.007, 0.71, 12.605], [9.13, 8.247, 6.113], [6.52, 6.773, 7.954], [8.006, 0.011, 6.045], [4.489, 9.122, 10.672], [5.602, 4.932, 6.134], [1.937, 6.441, 5.892], [1.333, 7.492, 9.964], [5.473, 0.71, 6.782], [4.564, 6.335, 15.745], [7.048, 4.171, 8.186], [4.134, 5.383, 17.015], [9.766, 10.467, 7.898], [9.074, 0.255, 10.328], [5.478, 8.102, 9.938], [3.44, 9.864, 9.699], [3.018, 0.917, 9.638], [4.742, 3.915, 9.695], [9.231, 5.409, 11.438], [3.003, 5.303, 5.354], [2.064, 6.485, 7.517], [7.37, 2.017, 13.288], [6.318, 4.196, 19.082], [1.946, 3.757, 9.63], [9.844, 9.507, 19.069], [3.913, 1.186, 6.626], [7.84, 6.162, 11.121], [6.337, 3.829, 9.644], [1.21, 8.554, 14.072], [1.917, 6.16, 12.313], [9.46, 9.825, 6.408], [6.848, 4.995, 10.632], [7.665, 1.368, 8.239], [1.809, 9.397, 6.149], [7.942, 7.394, 10.029], [6.841, 5.403, 7.131], [6.835, 9.361, 8.158], [7.196, 6.711, 12.537], [0.811, 2.716, 10.159], [6.793, 7.977, 9.013], [0.389, 10.054, 5.624], [3.007, 0.001, 5.916], [5.487, 1.473, 11.209], [3.948, 2.685, 5.907], [3.333, 4.545, 9.269], [1.074, 7.456, 8.352], [0.328, 6.162, 5.587], [9.141, 1.09, 8.914], [9.542, 6.713, 6.465], [5.851, 2.098, 12.654], [3.537, 4.511, 7.68], [3.98, 1.714, 10.679], [5.481, 10.298, 11.306], [0.172, 3.2, 11.558], [3.166, 1.264, 8.072], [1.465, 8.93, 7.712], [8.155, 8.982, 20.967], [3.502, 8.157, 11.552], [2.218, 7.992, 5.387], [0.146, 0.222, 12.482], [9.171, 10.379, 11.893], [8.254, 5.712, 6.351], [1.544, 1.259, 10.19], [6.946, 0.243, 7.288], [9.932, 2.734, 17.606], [9.879, 8.862, 24.209], [2.875, 2.365, 22.64], [8.124, 4.769, 24.636], [8.127, 0.955, 23.121], [9.873, 2.367, 22.637], [4.626, 0.955, 23.124], [4.506, 5.287, 19.175], [8.251, 1.187, 20.993], [2.875, 7.613, 22.624], [1.127, 10.007, 24.641], [7.733, 8.332, 18.488], [8.13, 10.011, 24.642], [9.877, 5.086, 22.821], [6.377, 8.864, 24.213], [6.375, 10.34, 22.831], [1.128, 6.201, 23.104], [6.888, 1.604, 18.925], [2.797, 1.356, 18.939], [4.623, 10.011, 24.646], [1.066, 8.999, 20.698], [9.882, 7.613, 22.621], [2.877, 3.618, 24.222], [6.376, 3.622, 24.217], [8.124, 2.325, 24.593], [2.867, 2.649, 20.474], [9.875, 3.62, 24.219], [9.878, 10.34, 22.825], [8.206, 3.772, 20.669], [6.732, 1.505, 16.811], [8.086, 5.23, 19.203], [4.628, 2.323, 24.597], [4.655, 1.328, 20.796], [6.472, 7.846, 20.472], [1.127, 0.954, 23.119], [9.89, 2.613, 20.573], [1.092, 6.5, 20.986], [1.126, 7.565, 24.579], [9.829, 7.912, 20.498], [1.127, 4.763, 24.637], [1.099, 5.312, 19.198], [10.406, 4.78, 13.704], [8.043, 6.431, 20.875], [6.377, 5.087, 22.816], [8.129, 7.571, 24.575], [6.372, 2.366, 22.637], [2.878, 5.084, 22.823], [2.743, 7.825, 20.562], [8.127, 6.204, 23.102], [5.974, 3.377, 16.532], [4.628, 4.768, 24.638], [9.888, 6.492, 19.041], [2.876, 8.862, 24.212], [1.09, 1.228, 20.963], [7.877, 10.338, 19.408], [1.122, 2.32, 24.594], [4.618, 6.764, 20.922], [0.728, 2.693, 16.657], [7.696, 5.705, 17.084], [6.379, 7.616, 22.623], [7.161, 1.698, 14.826], [5.137, 0.524, 17.369], [5.914, 9.649, 19.811], [0.949, 10.083, 17.211], [1.063, 3.8, 20.65], [4.63, 7.57, 24.575], [5.309, 7.681, 16.277], [6.338, 2.725, 20.503], [2.876, 10.338, 22.828], [2.776, 6.539, 19.077], [4.524, 3.887, 20.73], [4.627, 6.202, 23.102], [1.304, 10.483, 19.248], [6.085, 6.608, 18.888], [8.816, 8.836, 12.361], [4.479, 0.221, 19.064], [0.968, 10.342, 14.209], [10.115, 1.568, 18.782], [5.774, 5.529, 14.926], [3.155, 9.408, 19.392], [1.324, 5.233, 17.102], [1.51, 6.043, 14.221], [9.856, 4.006, 18.705], [7.298, 8.361, 13.505], [2.305, 4.309, 14.688], [2.436, 3.796, 16.581], [8.51, 2.825, 16.893], [9.781, 10.316, 15.127], [3.38, 6.707, 14.724], [8.336, 3.297, 12.911], [7.214, 4.465, 15.649], [8.051, 7.808, 15.08], [8.272, 0.07, 17.265], [2.822, 3.998, 18.86], [9.725, 9.319, 16.892], [6.791, 7.43, 17.245]]}, "structure_after_r2SCAN": {"cell_angstrom": [10.5, 10.5, 30.0], "elements": "O O Si O Si O Si O O O O Si O Si O O Si O O O O O O Si O O O O Si O O O Si Si Si O O Si O O Si O Si O O Si Si O O Si O Si Si O Si Si O O O O O O O O O O O Si O O Si Si Hf O O Hf O Hf Hf O O O O O O Hf O Hf O O O O O Hf Hf O Hf Hf O O Hf Hf O O Hf Hf Hf O O Hf O Hf O O O O O O Hf Hf O O O Hf O Hf O O O O O O O O O O O O Hf O O O Hf Hf O O Ga Te O O O O Te O Te O Te O O O O Te O O O Te Ga", "tags": "11100011000100101010111111001111011110100100110001010000101110011011010122222211221222221121222212211121121121211122221212121121112111112112112111111111111111111111111", "positions_angstrom": [[6.544, 2.346, 10.207], [3.306, 5.995, 10.036], [9.751, 4.267, 12.344], [10.055, 2.446, 9.15], [4.059, 4.326, 6.2], [10.076, 6.903, 7.991], [2.509, 7.04, 10.976], [7.982, 0.848, 12.531], [9.13, 8.247, 6.113], [6.52, 6.773, 7.954], [8.006, 0.011, 6.045], [4.517, 9.168, 10.67], [5.602, 4.932, 6.134], [1.937, 6.441, 5.892], [1.331, 7.552, 9.95], [5.473, 0.71, 6.782], [4.534, 6.869, 15.566], [7.048, 4.171, 8.186], [4.183, 5.876, 16.823], [9.766, 10.467, 7.898], [9.053, 0.253, 10.304], [5.51, 8.124, 9.975], [3.482, 9.888, 9.674], [3.027, 0.931, 9.631], [4.754, 3.991, 9.728], [9.361, 5.41, 11.218], [3.003, 5.303, 5.354], [2.064, 6.485, 7.517], [7.387, 2.196, 13.176], [6.312, 4.786, 18.812], [1.957, 3.772, 9.606], [9.832, 10.134, 18.851], [3.913, 1.186, 6.626], [7.954, 6.18, 11.068], [6.347, 3.883, 9.655], [1.208, 9.01, 14.232], [1.891, 6.284, 12.259], [9.46, 9.825, 6.408], [6.883, 5.054, 10.635], [7.665, 1.368, 8.239], [1.809, 9.397, 6.149], [7.969, 7.438, 10.012], [6.841, 5.403, 7.131], [6.835, 9.361, 8.158], [7.529, 6.704, 12.58], [0.828, 2.726, 10.142], [6.793, 7.977, 9.013], [0.389, 10.054, 5.624], [3.007, 0.001, 5.916], [5.488, 1.534, 11.183], [3.948, 2.685, 5.907], [3.336, 4.579, 9.268], [1.074, 7.456, 8.352], [0.328, 6.162, 5.587], [9.141, 1.09, 8.914], [9.542, 6.713, 6.465], [5.842, 2.234, 12.593], [3.537, 4.511, 7.68], [3.979, 1.753, 10.656], [5.491, 10.359, 11.302], [0.253, 3.228, 11.564], [3.166, 1.264, 8.072], [1.465, 8.93, 7.712], [8.147, 9.613, 20.729], [3.521, 8.21, 11.538], [2.218, 7.992, 5.387], [0.157, 0.384, 12.386], [9.172, 10.501, 11.885], [8.254, 5.712, 6.351], [1.551, 1.265, 10.169], [6.946, 0.243, 7.288], [9.909, 3.345, 17.37], [9.875, 9.535, 23.962], [2.871, 3.038, 22.394], [8.12, 5.442, 24.389], [8.124, 1.628, 22.874], [9.869, 3.04, 22.391], [4.622, 1.628, 22.877], [4.524, 5.915, 18.934], [8.252, 1.841, 20.759], [2.872, 8.286, 22.377], [1.123, 10.68, 24.394], [7.7, 8.942, 18.239], [8.126, 10.684, 24.395], [9.873, 5.758, 22.575], [6.374, 9.536, 23.966], [6.372, 11.012, 22.585], [1.125, 6.873, 22.857], [6.859, 2.216, 18.715], [2.778, 1.994, 18.71], [4.62, 10.683, 24.4], [1.065, 9.628, 20.46], [9.878, 8.286, 22.375], [2.874, 4.291, 23.975], [6.372, 4.294, 23.97], [8.121, 2.998, 24.346], [2.855, 3.286, 20.244], [9.871, 4.292, 23.973], [9.874, 11.012, 22.579], [8.199, 4.429, 20.415], [6.695, 2.088, 16.622], [8.066, 5.865, 18.94], [4.624, 2.996, 24.351], [4.642, 1.967, 20.564], [6.472, 8.468, 20.204], [1.123, 1.627, 22.873], [9.874, 3.267, 20.332], [1.09, 7.14, 20.729], [1.123, 8.237, 24.333], [9.822, 8.539, 20.249], [1.123, 5.436, 24.391], [1.093, 5.943, 18.934], [10.386, 4.972, 13.622], [8.052, 7.076, 20.618], [6.373, 5.759, 22.569], [8.126, 8.244, 24.328], [6.368, 3.038, 22.39], [2.875, 5.756, 22.577], [2.741, 8.446, 20.308], [8.124, 6.876, 22.855], [5.977, 3.94, 16.163], [4.624, 5.44, 24.391], [9.894, 7.126, 18.775], [2.873, 9.534, 23.965], [1.083, 1.886, 20.724], [7.867, 10.967, 19.199], [1.119, 2.993, 24.348], [4.618, 7.416, 20.665], [0.737, 3.246, 16.468], [7.69, 6.239, 16.829], [6.375, 8.289, 22.376], [7.198, 1.954, 14.716], [5.083, 1.137, 17.154], [5.901, 10.28, 19.593], [0.937, 10.694, 17.019], [1.046, 4.456, 20.396], [4.627, 8.243, 24.328], [5.219, 8.236, 16.114], [6.333, 3.37, 20.266], [2.873, 11.011, 22.581], [2.774, 7.157, 18.821], [4.522, 4.53, 20.497], [4.624, 6.875, 22.856], [1.292, 11.112, 19.035], [6.124, 7.193, 18.636], [8.816, 8.975, 12.392], [4.467, 0.85, 18.856], [1.015, 10.786, 14.12], [10.072, 2.195, 18.563], [5.802, 6.173, 14.711], [3.146, 10.046, 19.175], [1.402, 5.737, 16.841], [1.476, 6.318, 14.137], [9.845, 4.636, 18.437], [7.236, 8.434, 13.343], [2.358, 4.661, 14.552], [2.487, 4.23, 16.464], [8.495, 3.446, 16.632], [9.801, 10.925, 14.965], [3.299, 7.105, 14.57], [8.364, 3.444, 12.763], [7.241, 5.046, 15.371], [7.919, 8.279, 15.045], [8.279, 0.696, 17.085], [2.818, 4.604, 18.637], [9.711, 9.938, 16.705], [6.833, 8.03, 16.912]]}, "run_times": ["melt and quench of 2 cells with the learned potential PET-MAD, 64 runs (167 atoms): 2,304 to 5,700 s each on 4 vCPUs (AMD EPYC, Intel Xeon).", "r²SCAN relaxation, 128 runs (167 atoms): 124 to 1,288 s each on 16 vCPUs (AMD EPYC, Intel Xeon).", "HSE06 single point, 3 runs (167 atoms): 437 to 602 s each on 16 vCPUs (AMD EPYC)."]}